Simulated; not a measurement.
{"material": "amorphous Al₂Hf₂O₇ on monolayer MoS₂", "family": "amorphous insulators on monolayer channels", "design": {"channel": "MoS2", "host": "Hf", "guest": "Al", "share": 0.5, "nitrogen": 0}, "what": "one periodic stack of amorphous Al₂Hf₂O₇ and monolayer MoS₂, with two interfaces", "formula": "Al22Hf22Mo12H8O81S24", "method": "A stack is periodic, with one perfect trigonal prismatic sheet of 12 formula units between the two faces of a film of the insulator. The film was melted and quenched alone by the learned potential PET-MAD, with every mass set to 25 u, and four hydrogens on each face, which extra anions balance (two H₂O in an oxide). Restraints kept it within 21 Å, the anions apart, and each hydrogen on an anion near its face. That potential, with D3's dispersion, laid the sheet on the film and set the stack's height. Then r²SCAN+rVV10 relaxed its atoms for up to about eight steps at Γ, and r²SCAN at one other k-point lined up the sheet and the film's middle by the potentials at their atoms. The insulator's edges are medians over 6 cells of the glass alone, which PET-MAD quenched and r²SCAN relaxed. They are from PBE0 with 1/ε∞ of exact exchange, in one snapshot of PET-MAD's zero-point and 300 K vibrations. The sheet is cut from the 2H crystal, as r²SCAN+rVV10 relaxes that. Its edges are the free sheet's in HSE06, each moved as spin–orbit coupling moves r²SCAN's. The code is our DFT code, but for the crystal, the spin–orbit shifts and the glass's ε∞, which are VASP's.", "check_against_measurements": {"summary": "This method failed its check, against 20 barriers for holes by photoemission on MoS₂ and WS₂ of one or more layers. A change of insulator was 1.31 eV off (root mean square), where 0.5 was allowed and predicting no change gives 1.28. The values were 1.0 eV off, and the worst, one each of TiO₂ and ZnO, 2.5 eV. Three changes of channel on silica were 0.95 eV off, against 0.57. Six conduction edges by internal photoemission were from 0.4 eV too low to 1.4 eV too high. These figures are from before hydrogen was tethered to the anions in the melt. The channel's gap, which the barrier for electrons subtracts, is unchecked, as are the density, the permittivity and the bonds.", "properties": {}}, "caveats": ["The barriers rest on the dipoles of the film's faces, which the potential and the assumed amount of hydrogen set, and the standard errors leave that out. The potential feels no long-range field, and nothing keeps a film unpolarised. So a stack's barriers are for the film's middle, between faces whose own can differ by 2 eV. An insulator that is grown on a sheet may meet it quite differently, and its screening of the sheet's gap isn't included.", "A stack has a gap if r²SCAN gives it over 0.3 eV at its one k-point. The others are averaged in, and the mean is unsound if they are the majority.", "By our own rule, a cell is partly crystallised if its cations' strongest Bragg peak is over half a perfect crystal's. Glassy ones have 0.15 to 0.4 of it, and some lie between.", "The hybrid's gaps of these glasses can miss those of real films by about 2 eV either way. Silica's is 9.9 eV against a measured 8.9 (Afanas'ev and Stesmans, 2000).", "The quick quench leaves defects in some films, such as molecules of water, or silicon with under four anions."], "against_photoemission": "This very pair wasn't compared. In the check's Al₀.₅₇Hf₀.₄₃O₁.₇₂ on multilayer MoS₂, the barrier for holes is 0.18 eV below one group's measured value. This design may miss by another amount.", "this_stack": {"electron_barrier_ev": 2.75, "hole_barrier_ev": 1.804, "r2scan_gap_at_one_k_point_ev": 2.069}, "mean_of_all_stacks": {"electron_barrier_ev": 2.344, "hole_barrier_ev": 2.21, "percent_with_a_gap": 100.0}, "partly_crystallised": false, "strongest_bragg_peak_of_the_cations": 0.329, "closest_pair_across_without_hydrogen": {"atoms": "S–O", "angstrom": 2.82}, "hydrogens_on_no_anion": 0, "oxygens_with_two_or_more_hydrogens": 1, "quench_ps": 13.8, "structure_from_learned_potential": {"lattice_angstrom": [[11.0, 0.0, 0.0], [-5.5, 9.526, 0.0], [0.0, 0.0, 23.731]], "sites_fractional": [["Mo", 0.1578, 0.6597, 0.0615], ["S", 0.8247, 0.3263, 0.995], ["S", 0.8251, 0.326, 0.1255], ["Mo", 0.3244, 0.9926, 0.0612], ["S", 0.9925, 0.6603, 0.9956], ["S", 0.9893, 0.6582, 0.1275], ["Mo", 0.1587, 0.16, 0.0602], ["S", 0.8274, 0.8271, 0.9942], ["S", 0.8228, 0.8251, 0.1251], ["Mo", 0.3236, 0.492, 0.0598], ["S", 0.992, 0.1606, 0.9945], ["S", 0.9925, 0.1619, 0.1246], ["Mo", 0.4903, 0.8246, 0.0599], ["S", 0.1576, 0.4949, 0.9949], ["S", 0.1584, 0.4929, 0.1262], ["Mo", 0.4908, 0.3261, 0.06], ["S", 0.1584, 0.9923, 0.9956], ["S", 0.1578, 0.9943, 0.1261], ["Mo", 0.6582, 0.6605, 0.0585], ["S", 0.324, 0.3253, 0.9942], ["S", 0.325, 0.327, 0.1257], ["Mo", 0.8251, 0.9922, 0.0597], ["S", 0.4898, 0.6575, 0.9938], ["S", 0.4917, 0.659, 0.1249], ["Mo", 0.658, 0.1586, 0.0605], ["S", 0.323, 0.8262, 0.9954], ["S", 0.3258, 0.8266, 0.1266], ["Mo", 0.8245, 0.4932, 0.0604], ["S", 0.4907, 0.1579, 0.9952], ["S", 0.4922, 0.1606, 0.1262], ["Mo", 0.9915, 0.826, 0.0611], ["S", 0.6583, 0.4922, 0.994], ["S", 0.6567, 0.497, 0.1238], ["Mo", 0.9922, 0.3279, 0.06], ["S", 0.6573, 0.9909, 0.9953], ["S", 0.6581, 0.9908, 0.125], ["O", 0.9075, 0.3857, 0.3918], ["O", 0.5812, 0.7443, 0.454], ["O", 0.3118, 0.8298, 0.5852], ["Al", 0.5645, 0.2356, 0.4776], ["O", 0.3114, 0.3885, 0.6286], ["Al", 0.5234, 0.6322, 0.8639], ["O", 0.293, 0.9984, 0.7764], ["O", 0.7295, 0.9845, 0.3881], ["O", 0.6931, 0.1595, 0.3432], ["Al", 0.6457, 0.9665, 0.8489], ["O", 0.0818, 0.036, 0.5758], ["O", 0.0658, 0.3721, 0.6416], ["O", 0.1625, 0.5093, 0.3095], ["O", 0.1074, 0.9161, 0.7022], ["O", 0.1754, 0.3936, 0.4036], ["O", 0.8412, 0.2519, 0.7321], ["Hf", 0.8282, 0.5263, 0.2634], ["O", 0.9873, 0.9792, 0.3611], ["Hf", 0.3009, 0.9524, 0.4413], ["Hf", 0.9366, 0.732, 0.4906], ["Al", 0.7822, 0.167, 0.408], ["Hf", 0.942, 0.3412, 0.5065], ["Al", 0.4438, 0.946, 0.5394], ["O", 0.4469, 0.1744, 0.2983], ["Hf", 0.7784, 0.4781, 0.5761], ["O", 0.9757, 0.6232, 0.7583], ["O", 0.8698, 0.1293, 0.5375], ["Hf", 0.0178, 0.0866, 0.5082], ["O", 0.8684, 0.9638, 0.7165], ["O", 0.9847, 0.8537, 0.8042], ["Hf", 0.544, 0.566, 0.4923], ["Hf", 0.7468, 0.0187, 0.3006], ["O", 0.8492, 0.721, 0.6623], ["O", 0.0939, 0.6607, 0.6603], ["O", 0.1184, 0.5463, 0.5487], ["Al", 0.9823, 0.377, 0.3254], ["O", 0.3589, 0.4891, 0.8527], ["O", 0.0268, 0.6591, 0.3053], ["O", 0.7535, 0.74, 0.372], ["O", 0.8757, 0.3725, 0.2696], ["O", 0.3013, 0.3389, 0.74], ["Hf", 0.9844, 0.952, 0.6488], ["O", 0.8309, 0.4482, 0.6609], ["O", 0.7334, 0.6286, 0.5299], ["Al", 0.943, 0.9936, 0.7865], ["O", 0.5711, 0.9347, 0.5784], ["O", 0.109, 0.1507, 0.6797], ["O", 0.3228, 0.6448, 0.6469], ["O", 0.6706, 0.3848, 0.2218], ["O", 0.6791, 0.1185, 0.8851], ["O", 0.1316, 0.9523, 0.266], ["Al", 0.4568, 0.828, 0.6373], ["O", 0.7947, 0.9995, 0.8086], ["Al", 0.8826, 0.3083, 0.6519], ["O", 0.4403, 0.1608, 0.4141], ["O", 0.1247, 0.3259, 0.521], ["O", 0.8161, 0.7041, 0.2748], ["Hf", 0.4946, 0.3364, 0.3653], ["Al", 0.2942, 0.0093, 0.2985], ["O", 0.6, 0.8076, 0.6745], ["O", 0.6701, 0.6191, 0.8502], ["O", 0.594, 0.3257, 0.5456], ["O", 0.2522, 0.7601, 0.7525], ["O", 0.2777, 0.2722, 0.3376], ["O", 0.8424, 0.332, 0.5768], ["O", 0.633, 0.4086, 0.4366], ["Al", 0.7461, 0.8537, 0.422], ["O", 0.5128, 0.5152, 0.3122], ["Hf", 0.0844, 0.1791, 0.377], ["Hf", 0.9169, 0.4108, 0.7863], ["O", 0.9224, 0.6646, 0.4085], ["O", 0.8813, 0.889, 0.473], ["Al", 0.4033, 0.932, 0.7529], ["O", 0.4262, 0.4469, 0.4179], ["Al", 0.1812, 0.3393, 0.6825], ["Al", 0.9256, 0.6211, 0.6858], ["Hf", 0.439, 0.316, 0.6011], ["Al", 0.2607, 0.3688, 0.4655], ["O", 0.6351, 0.8195, 0.284], ["Hf", 0.6631, 0.6989, 0.6261], ["Hf", 0.9631, 0.7985, 0.3403], ["O", 0.756, 0.3734, 0.8314], ["O", 0.1799, 0.1759, 0.452], ["Hf", 0.2558, 0.1356, 0.7272], ["Hf", 0.22, 0.7111, 0.3381], ["O", 0.1307, 0.8876, 0.484], ["Al", 0.7517, 0.0194, 0.5864], ["O", 0.8893, 0.0072, 0.2383], ["Hf", 0.6448, 0.2262, 0.2726], ["O", 0.7093, 0.4305, 0.3341], ["O", 0.7813, 0.1163, 0.6475], ["O", 0.2306, 0.7318, 0.4197], ["O", 0.381, 0.3796, 0.5253], ["O", 0.5573, 0.798, 0.8744], ["O", 0.6451, 0.064, 0.2414], ["Hf", 0.196, 0.3615, 0.8079], ["Al", 0.2038, 0.6207, 0.7022], ["O", 0.3866, 0.1826, 0.6639], ["O", 0.4892, 0.9587, 0.688], ["Al", 0.8142, 0.4724, 0.4145], ["Hf", 0.2719, 0.5035, 0.5718], ["Al", 0.398, 0.7204, 0.4415], ["Hf", 0.324, 0.4834, 0.3442], ["O", 0.6128, 0.4866, 0.6265], ["O", 0.504, 0.6361, 0.5698], ["O", 0.4212, 0.0812, 0.5139], ["O", 0.5592, 0.9767, 0.7877], ["O", 0.9575, 0.2047, 0.3202], ["O", 0.031, 0.3724, 0.8372], ["O", 0.207, 0.911, 0.36], ["O", 0.4388, 0.8856, 0.4706], ["Hf", 0.7098, 0.0139, 0.723], ["Al", 0.1358, 0.6911, 0.5874], ["O", 0.3511, 0.8801, 0.2841], ["Al", 0.1201, 0.8219, 0.7625], ["O", 0.8038, 0.8913, 0.5968], ["O", 0.8748, 0.4973, 0.4905], ["O", 0.1602, 0.4634, 0.7396], ["O", 0.7163, 0.2143, 0.4668], ["O", 0.3379, 0.5667, 0.4859], ["O", 0.9773, 0.6863, 0.5691], ["O", 0.942, 0.1853, 0.4388], ["O", 0.3946, 0.6849, 0.3658], ["Al", 0.6587, 0.6859, 0.3084], ["O", 0.1078, 0.1436, 0.799], ["H", 0.9503, 0.0875, 0.2148], ["H", 0.4358, 0.899, 0.264], ["H", 0.1155, 0.9617, 0.2268], ["H", 0.8433, 0.9271, 0.213], ["H", 0.6675, 0.5308, 0.8453], ["H", 0.7089, 0.2842, 0.8523], ["H", 0.7612, 0.1634, 0.9084], ["H", 0.9032, 0.7673, 0.8168]]}, "structure_after_r2scan": {"lattice_angstrom": [[11.0, 0.0, 0.0], [-5.5, 9.526, 0.0], [0.0, 0.0, 23.731]], "sites_fractional": [["Mo", 0.1112, 0.6281, 0.0569], ["S", 0.7762, 0.2962, 0.9907], ["S", 0.7791, 0.2939, 0.1218], ["Mo", 0.2781, 0.9613, 0.0565], ["S", 0.944, 0.6276, 0.9913], ["S", 0.9438, 0.6274, 0.1238], ["Mo", 0.1118, 0.1281, 0.0551], ["S", 0.7788, 0.7945, 0.9902], ["S", 0.7767, 0.7946, 0.122], ["Mo", 0.2771, 0.4601, 0.0554], ["S", 0.9436, 0.1278, 0.9894], ["S", 0.9446, 0.1307, 0.1192], ["Mo", 0.4441, 0.7938, 0.0561], ["S", 0.1116, 0.4635, 0.9897], ["S", 0.1112, 0.4605, 0.1217], ["Mo", 0.4445, 0.2946, 0.0563], ["S", 0.1111, 0.9598, 0.9903], ["S", 0.1116, 0.9631, 0.1217], ["Mo", 0.6115, 0.6274, 0.0558], ["S", 0.2786, 0.2941, 0.9895], ["S", 0.2769, 0.2941, 0.1216], ["Mo", 0.7761, 0.9604, 0.0556], ["S", 0.4452, 0.6267, 0.9898], ["S", 0.4438, 0.6263, 0.1215], ["Mo", 0.6115, 0.1274, 0.0565], ["S", 0.2771, 0.7944, 0.9906], ["S", 0.2785, 0.7949, 0.1225], ["Mo", 0.7771, 0.4611, 0.0573], ["S", 0.4451, 0.1277, 0.9905], ["S", 0.445, 0.1281, 0.1226], ["Mo", 0.9444, 0.7948, 0.0569], ["S", 0.6118, 0.4603, 0.9905], ["S", 0.6095, 0.4617, 0.122], ["Mo", 0.9445, 0.2967, 0.0549], ["S", 0.6088, 0.9601, 0.9911], ["S", 0.6102, 0.9593, 0.1221], ["O", 0.9475, 0.419, 0.4021], ["O", 0.5921, 0.7461, 0.4582], ["O", 0.3226, 0.839, 0.5878], ["Al", 0.5775, 0.2463, 0.4794], ["O", 0.319, 0.3937, 0.6282], ["Al", 0.5059, 0.6351, 0.8707], ["O", 0.3038, 0.0105, 0.7768], ["O", 0.7249, 0.9732, 0.3921], ["O", 0.7321, 0.1735, 0.3479], ["Al", 0.6527, 0.9704, 0.8488], ["O", 0.0908, 0.0446, 0.5752], ["O", 0.0749, 0.3783, 0.6404], ["O", 0.1846, 0.5182, 0.3094], ["O", 0.1175, 0.9257, 0.7027], ["O", 0.183, 0.3874, 0.3991], ["O", 0.8479, 0.2546, 0.7313], ["Hf", 0.8579, 0.5409, 0.2677], ["O", 0.9624, 0.9823, 0.3469], ["Hf", 0.3135, 0.9644, 0.4425], ["Hf", 0.951, 0.7413, 0.4939], ["Al", 0.7795, 0.1463, 0.4157], ["Hf", 0.9526, 0.3567, 0.5033], ["Al", 0.4525, 0.9521, 0.5411], ["O", 0.4836, 0.1921, 0.3013], ["Hf", 0.7887, 0.4887, 0.5784], ["O", 0.9867, 0.636, 0.7587], ["O", 0.8744, 0.137, 0.5353], ["Hf", 0.0254, 0.0977, 0.5086], ["O", 0.8782, 0.9725, 0.7155], ["O", 0.9983, 0.8638, 0.8048], ["Hf", 0.5538, 0.5647, 0.4933], ["Hf", 0.7883, 0.0282, 0.3063], ["O", 0.8567, 0.7272, 0.6626], ["O", 0.1047, 0.6689, 0.6615], ["O", 0.1324, 0.5598, 0.5479], ["Al", 0.0105, 0.3856, 0.3373], ["O", 0.345, 0.4914, 0.8558], ["O", 0.0575, 0.6869, 0.3066], ["O", 0.7619, 0.7339, 0.3764], ["O", 0.9066, 0.3919, 0.2811], ["O", 0.3016, 0.3487, 0.7404], ["Hf", 0.9936, 0.9589, 0.6485], ["O", 0.8428, 0.4557, 0.6634], ["O", 0.7446, 0.6412, 0.533], ["Al", 0.9483, 0.997, 0.7859], ["O", 0.5801, 0.9386, 0.5787], ["O", 0.1175, 0.1574, 0.6789], ["O", 0.3322, 0.6508, 0.6486], ["O", 0.7076, 0.3974, 0.2244], ["O", 0.7119, 0.1189, 0.8916], ["O", 0.1685, 0.9748, 0.2608], ["Al", 0.4664, 0.8336, 0.6383], ["O", 0.7959, 0.9934, 0.8078], ["Al", 0.8919, 0.3149, 0.6503], ["O", 0.4609, 0.173, 0.4158], ["O", 0.1308, 0.3332, 0.5182], ["O", 0.8386, 0.7148, 0.2787], ["Hf", 0.5195, 0.3484, 0.366], ["Al", 0.3154, 0.04, 0.304], ["O", 0.6104, 0.814, 0.6737], ["O", 0.6523, 0.6183, 0.8656], ["O", 0.6046, 0.3384, 0.546], ["O", 0.2655, 0.7733, 0.7532], ["O", 0.2973, 0.2698, 0.3367], ["O", 0.856, 0.3458, 0.576], ["O", 0.6484, 0.4229, 0.4393], ["Al", 0.7539, 0.8492, 0.4246], ["O", 0.5317, 0.5203, 0.3117], ["Hf", 0.1033, 0.1741, 0.3751], ["Hf", 0.9231, 0.4191, 0.7824], ["O", 0.9434, 0.6801, 0.4115], ["O", 0.9004, 0.8986, 0.4709], ["Al", 0.416, 0.9462, 0.7534], ["O", 0.4356, 0.4493, 0.4174], ["Al", 0.1878, 0.3445, 0.6813], ["Al", 0.9369, 0.6314, 0.6863], ["Hf", 0.447, 0.3222, 0.6022], ["Al", 0.2694, 0.3732, 0.4641], ["O", 0.6635, 0.8306, 0.2857], ["Hf", 0.672, 0.705, 0.6248], ["Hf", 0.9821, 0.8118, 0.3446], ["O", 0.7586, 0.3818, 0.826], ["O", 0.1895, 0.1775, 0.4523], ["Hf", 0.2633, 0.1456, 0.7283], ["Hf", 0.2446, 0.7176, 0.3344], ["O", 0.1495, 0.8868, 0.4895], ["Al", 0.7609, 0.0263, 0.5856], ["O", 0.9215, 0.0107, 0.2358], ["Hf", 0.6845, 0.2392, 0.2766], ["O", 0.7377, 0.4471, 0.3398], ["O", 0.7899, 0.124, 0.6461], ["O", 0.2533, 0.7568, 0.4132], ["O", 0.3858, 0.382, 0.525], ["O", 0.5445, 0.804, 0.8739], ["O", 0.6985, 0.086, 0.2444], ["Hf", 0.1905, 0.3648, 0.8079], ["Al", 0.2149, 0.6319, 0.7038], ["O", 0.3963, 0.1922, 0.666], ["O", 0.5018, 0.9662, 0.6889], ["Al", 0.8323, 0.4879, 0.4156], ["Hf", 0.2802, 0.509, 0.571], ["Al", 0.4149, 0.7284, 0.4421], ["Hf", 0.3417, 0.4855, 0.3432], ["O", 0.6202, 0.4922, 0.6282], ["O", 0.5091, 0.6371, 0.5697], ["O", 0.4354, 0.0907, 0.5154], ["O", 0.573, 0.9979, 0.7889], ["O", 0.9905, 0.2205, 0.3199], ["O", 0.0195, 0.3661, 0.8366], ["O", 0.2091, 0.9547, 0.3654], ["O", 0.4483, 0.89, 0.4727], ["Hf", 0.7179, 0.0214, 0.7225], ["Al", 0.147, 0.7001, 0.5888], ["O", 0.3745, 0.9067, 0.2947], ["Al", 0.1329, 0.8335, 0.7629], ["O", 0.8139, 0.8993, 0.5959], ["O", 0.8842, 0.5121, 0.4931], ["O", 0.1559, 0.472, 0.7414], ["O", 0.7292, 0.2248, 0.4681], ["O", 0.3445, 0.569, 0.4837], ["O", 0.9871, 0.6951, 0.573], ["O", 0.9505, 0.1819, 0.4358], ["O", 0.4122, 0.6847, 0.3676], ["Al", 0.6776, 0.6919, 0.3105], ["O", 0.1106, 0.149, 0.7993], ["H", 0.921, 0.0637, 0.2028], ["H", 0.4616, 0.9297, 0.2754], ["H", 0.1322, 0.0172, 0.2356], ["H", 0.8636, 0.913, 0.2245], ["H", 0.6504, 0.5312, 0.8589], ["H", 0.7088, 0.2962, 0.8478], ["H", 0.8103, 0.1874, 0.8875], ["H", 0.9208, 0.7746, 0.8172]]}, "definitions": "The barrier for holes is the channel's valence edge less the insulator's, and that for electrons is the insulator's conduction edge less the channel's. By our own rule, the glass's valence edge passes over one filled level for every 20 anions, which in oxides usually puts it 0.2 to 0.7 eV under the highest, and with nitrogen can put it further. Its conduction edge passes over up to as many empty levels that are spread over fewer than ten atoms.", "run_times": ["r²SCAN and HSE06 on the channel in our DFT code, 2 runs (3 to 12 atoms): 8 to 30 s each on 16 vCPUs (AMD EPYC, Intel Xeon).", "melt, quench and vibrations of the glass with PET-MAD, 6 runs (110 atoms): 1,183 to 3,055 s each on 4 vCPUs (AMD EPYC, Intel Xeon).", "r²SCAN relaxation of the glass in our DFT code, 6 runs (110 atoms): 103 to 421 s each on 16 vCPUs (AMD EPYC, Intel Xeon).", "levels of the glass in our DFT code, once with HSE06 and twice with dielectric-dependent PBE0, 6 runs (110 atoms): 289 to 497 s each on 16 vCPUs (AMD EPYC).", "melt and quench of the film with PET-MAD, 16 runs (133 atoms): 1,150 to 2,644 s each on 4 vCPUs (AMD EPYC, Intel Xeon).", "relaxation of the sheet on the film with PET-MAD and D3, 16 runs (169 atoms): 269 to 745 s each on 4 vCPUs (AMD EPYC, Intel Xeon).", "r²SCAN+rVV10 relaxation of the stack in our DFT code, 16 runs (169 atoms): 70 to 185 s each on 16 vCPUs (AMD EPYC, Intel Xeon)."]}